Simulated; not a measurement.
{"material": "Im-3m Nb(110) on Fm-3m Co(111)", "family": "joints between two conductors", "design": {"substrate": "Co Fm-3m", "film": "Nb", "fit": 1}, "method": "One abrupt interface between two stoichiometric slabs in vacuum, at 0 K, with the film strained to the substrate. Indices are on the axes of each space group's standard setting. Each crystal was relaxed beforehand in r²SCAN+rVV10 in VASP. The learned potential PET-MAD ranked its faces and endings, and with D3 chose the arrangement, and but for magnetic metals and some other magnets set the film's thinning and inner displacements and each slab's far face, which DFT holds as they are. r²SCAN+rVV10 in our DFT code (PAW, 480 eV, dipole correction) relaxed up to 6 Å on each side of the interface, and the same atoms of each slab alone, for up to three pairs of endings. The values are those of the pair with the highest work of separation less the cost of its two cuts, which is the potential's less what the bare slabs gain in DFT.", "check_against_measurements": {"summary": "The works were compared with published values for 30 pairs. The 6 pairs of solid elements, whose values rest on estimated surface energies, were 0.27 J/m² off (root mean square), but the 24 of a metal on a carbide, nitride or boride, mostly measured as liquid drops and then raised by 28% (the median by which the solid metals' calculated surface energies exceed their liquids' measured surface tensions), were 1.3 J/m² too high on average, and their differences hardly beat predicting none (1.15 against 1.26 J/m²). The work functions of 41 faces, nearly all of elements, were 0.31 eV off, and 0.11 eV too low on average. Works between other compounds, and the distance, are unchecked. About a fifth of the library was added after this comparison: most of its magnets, ordered alloys and semimetals, every crystal of over 24 atoms, and those with Pr, Nd or a noble gas.", "properties": {"work of separation": {"bar": "missed, with an error in a change of 1.18 J/m², against a bar of 0.45 and 1.44 for predicting no change", "least_change_taken_as_resolved": "1.45 J/m²"}, "contact potential": {"bar": "missed, with an error in a change of 0.41 eV, against a bar of 0.30 and 0.82 for predicting no change", "least_change_taken_as_resolved": "0.45 eV"}}}, "warnings": ["Nothing tests how far the two crystals would react in time, or whether this interface could be grown. Other faces, endings or oxygen contents can give very different values."], "substrate": {"formula": "Co", "space_group": "Fm-3m", "lattice_lengths_A": [3.502, 3.502, 3.502], "face": "(111)", "cells_in_the_ending": 1, "outer_planes_before_relaxing": "Co, Co at 2.0 Å", "bare_work_function_eV": 5.19}, "film": {"formula": "Nb", "space_group": "Im-3m", "lattice_lengths_A": [3.294, 3.294, 3.294], "face": "(110)", "cells_in_the_ending": 1, "outer_planes_before_relaxing": "Nb, Nb at 2.3 Å", "note": "The lattice lengths are the unstrained crystal's, and the bare levels the strained film's.", "bare_work_function_eV": 4.58}, "fit": "6 cells of Nb(110) on 9 of Co(111), with [001] along [2-31], in 47.8 Å² and 84 atoms; the film is strained by +4.9% and −1.1% in the plane and −2.8% along its normal", "values": {"work_of_separation_J_per_m2": 4.78, "shortest_distance_across_A": 2.45, "contact_potential_eV": -0.61}, "standard_errors": {}, "definitions": {"work_of_separation_J_per_m2": "The energy to part the interface into two relaxed slabs, with the film still strained.", "shortest_distance_across_A": "The shortest distance between an atom of the substrate and one of the film.", "contact_potential_eV": "The film's work function less the substrate's, on the bare faces that join."}, "search": ["the learned potential PET-MAD, with D3's dispersion, relaxed 32 placings, and has a work of separation of 5.37 J/m² for this one", "the potential has no spin, and was given Ni in place of Co", "in the search, ferromagnetic Co kept its bulk's structure throughout"], "other_endings": [], "bonding": "shortest distance across 2.45 Å (Nb–Co, the film's atom first); contacts within 1.17 times their covalent radii and 0.7 Å of both atoms' shortest: Nb–Co 41.8 per nm² at 2.45–3.12 Å", "structure": {"cell_A": [[-1.238, 6.434, 0.0], [-7.429, 0.0, 0.0], [0.0, 0.0, 34.56]], "symbols": "Co Co Co Co Co Co Co Co Co Co Co Co Co Co Co Co Co Co Co Co Co Co Co Co Co Co Co Co Co Co Co Co Co Co Co Co Co Co Co Co Co Co Co Co Co Co Co Co Co Co Co Co Co Co Nb Nb Nb Nb Nb Nb Nb Nb Nb Nb Nb Nb Nb Nb Nb Nb Nb Nb Nb Nb Nb Nb Nb Nb Nb Nb Nb Nb Nb Nb", "substrate_atoms": 54, "positions_from_the_learned_potential_A": [[-3.71, 0.71, 6.66], [-4.95, 1.43, 8.68], [-4.95, 0.0, 10.7], [-3.71, 0.71, 12.72], [-4.95, 1.43, 14.74], [-4.95, 0.0, 16.77], [-4.95, 2.86, 6.66], [-6.19, 3.57, 8.68], [-6.19, 2.14, 10.7], [-4.95, 2.86, 12.72], [-6.19, 3.57, 14.74], [-6.19, 2.14, 16.77], [-6.19, 5.0, 6.66], [-7.43, 5.72, 8.68], [-7.43, 4.29, 10.7], [-6.19, 5.0, 12.72], [-7.43, 5.72, 14.74], [-7.43, 4.29, 16.77], [-1.24, 0.71, 6.66], [-2.48, 1.43, 8.68], [-2.48, 0.0, 10.7], [-1.24, 0.71, 12.72], [-2.48, 1.43, 14.74], [-2.48, 0.0, 16.77], [-2.48, 2.86, 6.66], [-3.71, 3.57, 8.68], [-3.71, 2.14, 10.7], [-2.48, 2.86, 12.72], [-3.71, 3.57, 14.74], [-3.71, 2.14, 16.77], [-3.71, 5.0, 6.66], [-4.95, 5.72, 8.68], [-4.95, 4.29, 10.7], [-3.71, 5.0, 12.72], [-4.95, 5.72, 14.74], [-4.95, 4.29, 16.77], [-6.19, 0.71, 6.66], [-7.43, 1.43, 8.68], [0.0, 0.0, 10.7], [-6.19, 0.71, 12.72], [-7.43, 1.43, 14.74], [0.0, 0.0, 16.77], [-7.43, 2.86, 6.66], [-1.24, 3.57, 8.68], [-1.24, 2.14, 10.7], [-7.43, 2.86, 12.72], [-1.24, 3.57, 14.74], [-1.24, 2.14, 16.77], [-1.24, 5.0, 6.66], [-2.48, 5.72, 8.68], [-2.48, 4.29, 10.7], [-1.24, 5.0, 12.72], [-2.48, 5.72, 14.74], [-2.48, 4.29, 16.77], [-4.86, 1.62, 27.9], [-5.17, 3.23, 25.74], [-4.87, 1.62, 23.45], [-5.19, 3.22, 21.16], [-4.91, 1.54, 18.9], [-7.54, 2.69, 27.9], [-7.86, 4.3, 25.74], [-7.55, 2.69, 23.45], [-7.86, 4.29, 21.2], [-7.49, 2.75, 18.9], [-5.48, 4.83, 27.9], [-4.56, 0.01, 25.74], [-5.48, 4.84, 23.45], [-4.55, 0.01, 21.2], [-5.48, 4.95, 18.94], [-2.8, 3.76, 27.9], [-3.11, 5.37, 25.74], [-2.8, 3.77, 23.45], [-3.11, 5.37, 21.17], [-2.87, 3.65, 18.94], [-8.16, 5.9, 27.9], [-7.24, 1.08, 25.74], [-8.17, 5.91, 23.45], [-7.23, 1.08, 21.17], [-8.15, 5.77, 18.93], [-2.18, 0.54, 27.9], [-2.49, 2.16, 25.74], [-2.18, 0.55, 23.45], [-2.49, 2.15, 21.19], [-2.1, 0.64, 18.94]], "relaxed_positions_A": [[-3.71, 0.71, 6.66], [-4.95, 1.43, 8.68], [-4.95, 0.0, 10.7], [-3.72, 0.72, 12.72], [-4.95, 1.43, 14.78], [-4.94, -0.0, 16.82], [-4.95, 2.86, 6.66], [-6.19, 3.57, 8.68], [-6.19, 2.14, 10.7], [-4.95, 2.86, 12.72], [-6.2, 3.59, 14.75], [-6.19, 2.15, 16.76], [-6.19, 5.0, 6.66], [-7.43, 5.72, 8.68], [-7.43, 4.29, 10.7], [-6.2, 5.0, 12.72], [-7.44, 5.73, 14.78], [-7.41, 4.31, 16.81], [-1.24, 0.71, 6.66], [-2.48, 1.43, 8.68], [-2.48, 0.0, 10.7], [-1.24, 0.72, 12.7], [-2.47, 1.43, 14.73], [-2.52, -0.07, 16.65], [-2.48, 2.86, 6.66], [-3.71, 3.57, 8.68], [-3.71, 2.14, 10.7], [-2.47, 2.86, 12.71], [-3.69, 3.57, 14.72], [-3.67, 2.14, 16.76], [-3.71, 5.0, 6.66], [-4.95, 5.72, 8.68], [-4.95, 4.29, 10.7], [-3.72, 5.01, 12.71], [-4.98, 5.7, 14.72], [-4.88, 4.2, 16.71], [-6.19, 0.71, 6.66], [-7.43, 1.43, 8.68], [0.0, 0.0, 10.7], [-6.19, 0.71, 12.73], [-7.43, 1.47, 14.72], [-0.06, 0.11, 16.71], [-7.43, 2.86, 6.66], [-1.24, 3.57, 8.68], [-1.24, 2.14, 10.7], [-7.42, 2.86, 12.71], [-1.22, 3.58, 14.74], [-1.29, 2.18, 16.75], [-1.24, 5.0, 6.66], [-2.48, 5.72, 8.68], [-2.48, 4.29, 10.7], [-1.23, 5.01, 12.71], [-2.48, 5.74, 14.67], [-2.4, 4.4, 16.67], [-4.86, 1.6, 27.95], [-5.17, 3.21, 25.78], [-4.86, 1.61, 23.49], [-5.18, 3.22, 21.26], [-4.88, 1.58, 19.02], [-7.54, 2.67, 27.95], [-7.86, 4.28, 25.78], [-7.55, 2.68, 23.49], [-7.86, 4.28, 21.27], [-7.52, 2.7, 19.02], [-5.48, 4.82, 27.95], [-4.55, -0.01, 25.78], [-5.48, 4.82, 23.49], [-4.55, -0.01, 21.27], [-5.5, 4.87, 19.01], [-2.8, 3.74, 27.95], [-3.11, 5.36, 25.78], [-2.8, 3.75, 23.49], [-3.11, 5.36, 21.25], [-2.82, 3.68, 18.98], [-8.16, 5.89, 27.95], [-7.24, 1.07, 25.78], [-8.17, 5.89, 23.49], [-7.23, 1.06, 21.26], [-8.16, 5.83, 19.01], [-2.18, 0.53, 27.95], [-2.49, 2.14, 25.78], [-2.18, 0.53, 23.49], [-2.49, 2.14, 21.26], [-2.16, 0.59, 18.98]], "largest_force_eV_per_A": 0.03}, "run_times": ["structure search with the learned potential PET-MAD and D3 (84 atoms): 72 s on 16 vCPUs (Intel Xeon).", "r²SCAN+rVV10 relaxation of a slab in our DFT code, 3 runs (30 to 84 atoms): 26 to 555 s each on 16 vCPUs (AMD EPYC).", "r²SCAN+rVV10 single point of a slab in our DFT code (84 atoms): 1,522 s on 60 vCPUs (Intel Xeon).", "r²SCAN+rVV10 single point of a slab in our DFT code, 2 runs (30 to 54 atoms): 28 to 147 s each on 16 vCPUs (Intel Xeon)."]}